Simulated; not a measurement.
{"guest": "S", "face": "Mo(321)", "about": "S in place of Mo, from the face inwards. That bears on whether it gathers at the face of a growing film of Mo, or is buried in it. The face was cut from the crystal with a = 3.15 Å. It has narrow (110) terraces, between close-packed steps.", "method": "Plane-wave PAW DFT in VASP 6.6.1, with its usual datasets at 450 eV. rev-vdW-DF2 made the structures, from the proposals of the learned potential PET-MAD. RPBE, BEEF-vdW and r²SCAN+rVV10 are single points on those, with all lengths scaled to each one's own lattice. The face is an ideal one, in a small cell with no other defect, and energies are electronic unless they say otherwise. The slab is Mo39, 9.9 Å thick with its lowest 12 atoms held, in a cell of 0.56 nm² by 23.6 Å. Its k-mesh is 3×3 for structures and 4×5 shifted for energies, which are extrapolated from a Gaussian smearing of 0.2 eV, and have a dipole correction. The slab's runs have no spin, and each state was tested for a magnet from one start in rev-vdW-DF2. Against rev-vdW-DF2's, lengths are +0.9% in RPBE, +0.6% in BEEF-vdW, +0.0% in r²SCAN+rVV10. The guest is counted from H2S less H2, in the gas, and the atom that it replaces from solid Mo.", "search": "One Mo atom was replaced in each of 4 of its planes. At each site, PET-MAD relaxed 32 starts up to 1.5 Å off the site, and DFT the lowest one or two that stayed within 2.4 Å of it and left the other atoms on theirs. Any structure in which whole planes of the film had slid was set aside, even if lower, since these values are for the unfaulted film. The guest may be lower between the atoms, on top of the face, or where a neighbour has filled the site, none of which is sought here, and nor is any barrier.", "known_errors": ["Our check against measurements, mostly quoted ones, had only lone atoms in pure metals, with no halogen and only two on a lattice site. It added the interstitials' zero-point energies. For the deepest H's energy against the enthalpy of solution in the bulk, in 14 cases (H), rev-vdW-DF2 was off by a mean 0.11 eV (24% of their mean size), and by 21% in the changes between them, which met our mark. The first figure is 42% in RPBE, 52% in BEEF-vdW and 23% in r²SCAN+rVV10. For the face's state against the deepest, beside the enthalpy of segregation, in 15 cases (C, S, Si and H), rev-vdW-DF2 was off by a mean 0.29 eV (23% of their mean size), and by 56% in the changes between them, which missed our mark. The first figure is 25% in RPBE, 25% in BEEF-vdW and 30% in r²SCAN+rVV10. Those on a lattice site were off by 0.70 eV (50%) and 0.75 eV (79%), against measurements that we had marked beforehand as weak.", "In random samples, the differences between a case's states and tops moved by a mean 0.01 eV (1% of their mean size) and at most 0.10 eV, in 174 cases, with two more k-points each way in rev-vdW-DF2. Lone atoms' formation energies then moved by a mean 0.01 eV (1% of their mean size) and at most 0.14 eV, in 171 cases. The Bader charges' grid wasn't tested.", "Our DFT code, a second code with its own datasets, differed on the energies between states and tops by a mean 0.02 eV (1% of their mean size) and at most 0.14 eV, in 122 cases, and in r²SCAN+rVV10 by a mean 0.02 eV (1% of their mean size) and at most 0.15 eV, in 122 cases. It didn't repeat the formation energies.", "On lattice sites, a larger slab moved those differences in rev-vdW-DF2 by a mean 0.11 eV (13% of their mean size) and at most 0.53 eV, in 18 cases, and the formation energies by a mean 0.09 eV (5% of their mean size) and at most 0.59 eV, in 20 cases.", "Between the atoms, a larger slab moved those differences in rev-vdW-DF2 by a mean 0.08 eV (4% of their mean size) and at most 0.37 eV, in 9 cases, and the formation energies by a mean 0.05 eV (4% of their mean size) and at most 0.20 eV, in 9 cases.", "With three times the starts, on the same potential, 1 of 119 states and 1 of 15 tops were new or over 0.05 eV lower."], "sites": [{"site_under_the_outermost_atoms_Å": 0.0, "the_guest_lies": "in the site", "formation_energy_eV": {"rev-vdW-DF2": -2.66, "RPBE": -2.01, "BEEF-vdW": -2.41, "r²SCAN+rVV10": -2.75, "range": "0.74 eV, 30% of their mean size", "signs": "agree"}, "energy_over_that_at_4.0_Å_eV": {"rev-vdW-DF2": -3.78, "RPBE": -3.85, "BEEF-vdW": -3.9, "r²SCAN+rVV10": -4.29, "range": "0.51 eV, 13% of their mean size", "signs": "agree"}, "in_rev-vdW-DF2": {"move_off_the_site_Å": 0.11, "height_over_the_clean_face's_outermost_atoms_Å": 0.03, "nearest_neighbours_Å": {"Mo": [2.54, 2.6, 2.64, 2.73, 2.73, 2.98]}, "bader_charge_e": -0.95, "largest_move_of_a_film_atom_Å": 0.12, "it_and_its_neighbours_Å": "S 0.00 0.00 0.03; Mo -0.78 -0.52 -2.33; Mo 1.01 1.90 -1.43; Mo -2.64 -0.09 -0.05; Mo 0.98 -2.42 -0.78; Mo 2.73 -0.07 -0.06; Mo -1.74 1.92 -1.45"}}, {"site_under_the_outermost_atoms_Å": 0.7, "the_guest_lies": "in the site", "formation_energy_eV": {"rev-vdW-DF2": -1.56, "RPBE": -0.94, "BEEF-vdW": -1.32, "r²SCAN+rVV10": -1.46, "range": "0.62 eV, 47% of their mean size", "signs": "agree"}, "energy_over_that_at_4.0_Å_eV": {"rev-vdW-DF2": -2.68, "RPBE": -2.78, "BEEF-vdW": -2.8, "r²SCAN+rVV10": -3.0, "range": "0.32 eV, 11% of their mean size", "signs": "agree"}, "in_rev-vdW-DF2": {"move_off_the_site_Å": 0.78, "height_over_the_clean_face's_outermost_atoms_Å": -0.54, "nearest_neighbours_Å": {"Mo": [2.44, 2.49, 2.54, 2.57]}, "bader_charge_e": -0.91, "largest_move_of_a_film_atom_Å": 0.14, "it_and_its_neighbours_Å": "S 0.00 0.00 -0.54; Mo 1.39 -1.78 -1.47; Mo -2.38 0.68 -0.76; Mo -1.43 -1.90 -1.43; Mo -0.39 0.15 -3.08"}}, {"site_under_the_outermost_atoms_Å": 2.3, "the_guest_lies": "in the site", "formation_energy_eV": {"rev-vdW-DF2": 0.82, "RPBE": 1.5, "BEEF-vdW": 1.16, "r²SCAN+rVV10": 1.1, "range": "0.68 eV, 59% of their mean size", "signs": "agree"}, "energy_over_that_at_4.0_Å_eV": {"rev-vdW-DF2": -0.3, "RPBE": -0.34, "BEEF-vdW": -0.33, "r²SCAN+rVV10": -0.44, "range": "0.14 eV, 40% of their mean size", "signs": "agree"}, "in_rev-vdW-DF2": {"move_off_the_site_Å": 0.61, "height_over_the_clean_face's_outermost_atoms_Å": -2.85, "nearest_neighbours_Å": {"Mo": [2.29, 2.37, 2.39, 2.48, 2.53, 2.62]}, "bader_charge_e": -0.97, "largest_move_of_a_film_atom_Å": 0.7, "it_and_its_neighbours_Å": "S 0.00 0.00 -2.85; Mo 0.26 0.26 -0.59; Mo -1.23 -0.45 -4.83; Mo 0.62 2.00 -4.00; Mo 0.60 -2.39 -3.11; Mo 2.48 0.01 -2.35; Mo 1.57 -0.47 -4.90"}}, {"site_under_the_outermost_atoms_Å": 4.0, "the_guest_lies": "in the site", "formation_energy_eV": {"rev-vdW-DF2": 1.11, "RPBE": 1.84, "BEEF-vdW": 1.49, "r²SCAN+rVV10": 1.54, "range": "0.73 eV, 49% of their mean size", "signs": "agree"}, "in_rev-vdW-DF2": {"move_off_the_site_Å": 0.25, "height_over_the_clean_face's_outermost_atoms_Å": -4.0, "nearest_neighbours_Å": {"Mo": [2.51, 2.52, 2.56, 2.65, 2.71, 2.85, 2.9, 2.98, 2.99]}, "bader_charge_e": -0.93, "largest_move_of_a_film_atom_Å": 0.13, "it_and_its_neighbours_Å": "S 0.00 0.00 -4.00; Mo 2.51 -0.07 -4.01; Mo 0.63 0.39 -1.59; Mo 0.63 1.83 -5.68; Mo 0.63 -2.43 -4.85; Mo -1.14 2.32 -3.17; Mo -1.16 -2.02 -2.35; Mo -1.20 -0.57 -6.58; Mo -2.98 -0.06 -4.02; Mo 1.60 2.38 -3.16"}}], "run_times": ["rev-vdW-DF2 single points on a crystal at several volumes in VASP (1 atoms): 353 s on 16 vCPUs (AMD EPYC).", "RPBE single points on a crystal at several volumes in VASP (1 atoms): 25 s on 16 vCPUs (AMD EPYC).", "BEEF-vdW single points on a crystal at several volumes in VASP (1 atoms): 420 s on 16 vCPUs (AMD EPYC).", "r²SCAN+rVV10 single points on a crystal at several volumes in VASP (1 atoms): 94 s on 16 vCPUs (AMD EPYC).", "a search with the learned potential PET-MAD, 5 runs (39 atoms): 35 to 53 s each on 16 vCPUs (AMD EPYC).", "rev-vdW-DF2 relaxation of a slab in VASP, with the learned potential PET-MAD choosing the steps, 10 runs (39 atoms): 621 to 1,462 s each on 16 vCPUs (AMD EPYC, Intel Xeon).", "rev-vdW-DF2 single point on a slab in VASP, with Bader's charges by critic2, 5 runs (39 atoms): 374 to 664 s each on 16 vCPUs (AMD EPYC, Intel Xeon).", "RPBE, BEEF-vdW and r²SCAN+rVV10 single points on a slab in VASP, 5 runs (39 atoms): 2,108 to 3,189 s each on 16 vCPUs (AMD EPYC).", "rev-vdW-DF2 test for spin in VASP, 5 runs (39 atoms): 1,044 to 1,790 s each on 16 vCPUs (AMD EPYC).", "rev-vdW-DF2 relaxation of a molecule, and its single points in four functionals, in VASP, 2 runs (2 to 3 atoms): 132 to 206 s each on 16 vCPUs (AMD EPYC)."]}